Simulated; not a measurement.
{"formula": "SrMn2As2", "space_group": "P-3m1", "property": "sound speeds, the Debye temperature, and rough estimates of the thermal conductivity", "method": {"name": "Christoffel's equation for sound, starting from the crystal as relaxed in optB88-vdW", "program": "VASP 6.6.1", "run_in": "optB88-vdW", "by_quantity": ["Debye temperature, longitudinal speed of sound, transverse speed of sound: optB88-vdW, from the elastic constants"], "in_general": "The elastic constants, from strained cells in the ground state's own method, give the speeds and the Debye temperature. Cahill's model gives the conductivity of a glass, and Slack's formula a rough one for the crystal, with no scattering calculated and the anharmonicity guessed from Poisson's ratio. In our test on 51 measured crystals, with r²SCAN's elastic constants, Slack's was typically off by a factor of 2.6, either way. The ground state's own program gives the stresses. Our own scripts fit the elastic constants to them, and apply the published formulas."}, "structure": {"cell": {"a": 4.213, "c": 7.233}, "sites": [["Sr", "1a", 0, 0, 0], ["Mn", "2d", "1/3", "2/3", 0.3889], ["As", "2d", "1/3", "2/3", 0.7254]], "relaxed_in": "optB88-vdW", "starting_structure": "a calculated one from the Materials Project"}, "values": {"longitudinal_sound_speed_of_a_polycrystal_in_km/s": 4.36, "shear_sound_speed_of_a_polycrystal_in_km/s": 2.57, "Debye_mean_of_the_sound_speeds_in_km/s": 2.82, "highest_sound_speed_in_any_direction_in_km/s": 4.72, "lowest_sound_speed_in_any_direction_in_km/s": 2.16, "acoustic_impedance_of_a_polycrystal_in_MRayl": 22.6, "Debye_temperature_from_the_elastic_constants_in_K": 299, "least_lattice_thermal_conductivity_at_300_K_by_Cahill's_model_in_W/(m_K)": 0.63, "lattice_thermal_conductivity_at_300_K_by_Slack's_formula_in_W/(m_K)": null}, "notes_on_the_results": {"notes": ["Sound, from the elastic constants by VASP's optB88-vdW: in a polycrystal 4.36 km/s lengthwise and 2.57 in shear, from a bulk modulus of 52.8 GPa, a shear modulus of 34.2 GPa and a density of 5.19 g/cm³. Its acoustic impedance is 22.6 MRayl.", "The three waves' speeds in km/s are 4.26, 3.00 and 2.16 along a; 4.60, 2.71 and 2.71 along c. Over all directions they range from 2.16 to 4.72.", "Debye temperature: 299 K, from a mean speed of 2.82 km/s, which is over the single crystal's directions and weights the slowest waves most.", "Cahill's model gives 0.63 W/(m K) at 300 K for the conductivity that its lattice would have as a glass, which is roughly the least that it could have.", "In optB88-vdW it is a metal, whose electrons carry and scatter heat, so Slack's estimate is left out."]}, "run_times": {"this_calculation": ["The learned potential PET-OMat, finite-difference Hessian to precondition DFT's relaxation, 5 runs (5 atoms): 9 to 12 s each on 4 vCPUs (AMD EPYC), summing to 50 s.", "VASP, optB88-vdW relaxation in a fixed cell for the elastic constants, 5 runs (5 atoms, 2,560 k-points, spin-polarised): from 14 min (3 steps) to 2.6 h (6 steps) on 16 vCPUs, summing to 8.7 h.", "Together these used 138 vCPU-hours."]}}